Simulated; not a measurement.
{"formula": "BaZrF6", "space_group": "R-3m", "property": "Bader charges", "method": {"name": "r²SCAN, with Bader's analysis of the density", "program": "our DFT code", "known_error": "In our tests on over 100 crystals, our DFT code's and VASP's mean charges of an element differed by 0.01 e in the median, and by about 0.3 e at most, in perchlorates, where our DFT code's match a calculation with all the electrons."}, "notes": ["A Bader charge is not an oxidation state: in a salt it's usually smaller, and in an alloy it also counts how the atoms share the space.", "Our own script averages the atoms' charges, and gives any maximum of the density on a bond between two like atoms of a non-metal or metalloid to those atoms.", "The remaining notes are on the crystal's structure and ground state.", "The gap of a halide in r²SCAN is typically 25 to 35% too narrow, by our tests."], "structure": {"cell": {"a": 7.546, "c": 7.553}, "sites": [["Ba", "3a", 0, 0, 0], ["Zr", "3b", 0, 0, 0.5], ["F", "18h", 0.1207, 0.8793, 0.6655]], "relaxed_in": "r²SCAN", "starting_structure": "a calculated one from the Alexandria database"}, "values": {"mean_charges_e": {"Ba": 1.79, "Zr": 2.87, "F": -0.78}, "mean_basin_volumes_Å3": {"Ba": 23.6, "Zr": 9.8, "F": 15.1}}, "ground_state": {"method": "r²SCAN", "program": "our DFT code", "energy_above_hull_meV_per_atom": 45, "magnetic_order": "none"}, "notes_on_the_results": {"notes": ["The remaining notes are on the crystal's structure and ground state.", "The crystal lies 45 meV per atom above another structure of this formula, a measured one (COD 2106543) in space group P2_1/c."]}, "run_times": {"this_property": ["Our DFT code, r²SCAN single point with Bader charges (8 atoms, 320 k-points): 8 s on 4 vCPUs (AMD EPYC)."]}}